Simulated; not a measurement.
{"formula": "K2LiIn3I6", "space_group": "C2/m", "property": "electric field gradients and quadrupole couplings", "method": {"name": "r²SCAN+rVV10", "program": "dft", "known_error": "In our tests on 74 crystals, 83 quadrupole couplings of various elements lay typically 10% from the measured ones, and within 25% four times in five, though small ones can be far off."}, "notes": ["The gradients are for atoms at rest. Vzz is the tensor's principal value of largest size. A coupling is the size of eQVzz/h, for the isotope's tabulated quadrupole moment Q (Stone, IAEA, INDC(NDS)-0833, 2021). A site's number counts its element's sites in the structure's order.", "Spin–orbit coupling is left out, which can move the gradients at and beside In and I. In our tests it moved some heavy elements' by next to nothing, and Bi's in Bi₂Se₃ by over half.", "The remaining notes are on the crystal's structure and ground state.", "The gap of a halide in r²SCAN+rVV10 is typically 25 to 35% too narrow, by our tests."], "caution": "Some of these results are doubtful; see the notes after them.", "structure": {"cell": {"a": 8.395, "b": 14.181, "c": 8.372, "beta": 108.92}, "sites": [["K", "4g", 0, 0.3377, 0], ["Li", "2a", 0, 0, 0], ["In", "2d", 0, 0.5, 0.5], ["In", "4h", 0, 0.1761, 0.5], ["I", "4i", 0.2239, 0, 0.7423], ["I", "8j", 0.2213, 0.1495, 0.2235]], "relaxed_in": "r²SCAN+rVV10", "starting_structure": "a calculated one from the Alexandria database"}, "values": {"sites": {"K": {"Vzz_1e21_V_per_m2": 0.36, "asymmetry": 0.94, "isotope": "39K", "quadrupole_coupling_size_MHz": 0.52, "highest_NQR_line_MHz": 0.296}, "Li": {"Vzz_1e21_V_per_m2": 0.058, "asymmetry": 0.13, "isotope": "7Li", "quadrupole_coupling_size_MHz": 0.056, "highest_NQR_line_MHz": 0.028}, "In1": {"Vzz_1e21_V_per_m2": -2.39, "asymmetry": 0.43, "isotope": "115In", "quadrupole_coupling_size_MHz": 44.6, "highest_NQR_line_MHz": 7.33}, "In2": {"Vzz_1e21_V_per_m2": 1.41, "asymmetry": 0.82, "isotope": "115In", "quadrupole_coupling_size_MHz": 26.3, "highest_NQR_line_MHz": 4.13}, "I1": {"Vzz_1e21_V_per_m2": -2.04, "asymmetry": 0.21, "Vzz_axis": "along a", "isotope": "127I", "quadrupole_coupling_size_MHz": 33.9, "highest_NQR_line_MHz": 10.1}, "I2": {"Vzz_1e21_V_per_m2": 3.59, "asymmetry": 0.95, "Vzz_axis": "at 30° to its shortest bond (to Li)", "isotope": "127I", "quadrupole_coupling_size_MHz": 59.8, "highest_NQR_line_MHz": 15.9}}}, "ground_state": {"method": "r²SCAN+rVV10", "program": "dft", "energy_above_hull_meV_per_atom": 57, "magnetic_order": "none"}, "notes_on_the_results": {"notes": ["By Löwdin's projections, I1's p orbital along the axis of Vzz holds 1.83 electrons, and the two across it 1.81 each on average; I2's p orbital along the axis of Vzz holds 1.81 electrons, and the two across it 1.83 each on average. These counts move charge from anions to cations, so they compare only between sites with like neighbours, and to about 0.03 electron. In our tests an imbalance of under 0.2 electron followed the gradient poorly.", "Where the asymmetry is near 1, Vzz's sign and axis say little."]}, "run_times": {"this_property": ["r²SCAN+rVV10 single point with electric field gradients (12 atoms, 84 k-points): 19 s on 16 vCPUs (Intel Xeon).", "r²SCAN+rVV10 single point (12 atoms, 84 k-points): 25 s on 16 vCPUs (Intel Xeon).", "Together these used 12 vCPU-minutes."]}}